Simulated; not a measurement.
{"subject": "Diffusion of the Hf vacancy, at charge -4, along the (011) twin boundary of HfO2 (monoclinic)", "series": ["Vacancies, alone or with a guest, diffusing along the (011) twin boundary of HfO2 (monoclinic), in which the moving element or its charge changes", "Diffusion of the Hf vacancy, at charge -4, along grain boundaries of HfO2 (monoclinic), in which the boundary changes"], "method": "Plane-wave PAW r²SCAN, at a cutoff of 540 eV, with no spin–orbit coupling, zero-point energy, tunnelling or entropy. The periodic cell has 324 sites and one defect, 9.5 Å from its images. Its size is fixed, as are the atoms at its second boundary, 17.1 Å away on one side and 15.7 Å on the other side. The perfect crystal's cell has 240 sites, and meshes that are about as dense. A learned potential proposed the defect's forms and the hops between them, some of several atoms at once, within about 4.5 Å of the boundary. An optimiser of ours then relaxed on r²SCAN's forces the forms that might be lowest, and the forms and saddles of the lowest routes, aiming at 0.03 eV/Å, on 2 k-points and with a Gaussian smearing of 0.01 eV. Those runs had no spin. Hops in which atoms pass from site to site in a ring round the cell were left out. Each relaxed hop was traced from end to end, in steps that move no atom by more than about 0.7 Å, so a short one may have no points but its ends and its top. No frequencies were calculated. Each energy is a single point on 2 k-points, with a search for lower electronic states, extrapolated from a smearing of 0.01 eV. In the hybrids that search is the program's lighter one. The other methods are such single points on r²SCAN's deciding structures, on 2 k-points, scaled to their own volume of HfO2: HSE06 (510 eV, lengths × 1), DD-PBE0 (510 eV, lengths × 1.001) and PBEsol (510 eV, lengths × 0.9974). Lengths, charges and moments are r²SCAN's. DD-PBE0 is a dielectric-dependent hybrid, whose share of exact exchange, 0.22, is one over r²SCAN's electronic permittivity of the host. The cell's charge is fixed, on a uniform background, with no correction for its images. Levels are means over the k-points, counted from the perfect crystal's valence edge. One with little share near the defect is the host's. The cell's charge bends the bands, and so shifts them by tenths of an eV or more. A route is a chain of hops that carries the defect on without end, at least partly along the named direction, and its migration barrier is its highest point over that defect's lowest form. Of the host's atoms only Hf was sent from site to site, so forms and routes with antisites weren't sought, though any that turned up count. They could raise or lower the barrier. The clean boundary has the crystal's composition, and a strongly bound defect may mean that a real one doesn't. Each migration barrier counts from the lowest state in its own cell, so where the boundary binds the mover it can have a higher one than the crystal and still carry more.", "known_errors": "In random cases with a gap, a second search, twice as hard and on another potential, changed the easiest direction's value by 0.14 eV on average (10% of the mean value), and by over 0.1 eV in 2 of 12, and the other direction's by 0.05 eV on average (3% of the mean value), and by over 0.1 eV in 1 of 10. In tests, mostly of metals' grain boundaries, a new search in a cell of about twice the area changed the easiest direction's value by 0.15 eV on average (8% of the mean value), and by over 0.1 eV in 7 of 12, and the other direction's by 0.13 eV on average (6% of the mean value), and by over 0.1 eV in 3 of 11. One ordered boundary or interface at 0 K isn't a real one, which is more disordered and has many routes.", "lab_check": "This sort missed its lab check, of migration barriers in oxides. The mean error of r²SCAN was 2.69 eV for 6 measured activation energies, none in HfO₂ (75% of their size, with all of ours too low). Differences between movers in one oxide were off by 2.33 eV, or 166% of their measured size. A measured one can include the cost of forming the defect, which a migration barrier doesn't.", "clean_boundary": {"method": "r²SCAN", "crystal": "monoclinic", "disorientation_deg": 89.54, "energy_J_m2": 0.725, "excess_volume_A": -0.14, "roomiest_hole_radius_A": 2.13, "roomiest_hole_radius_in_the_bulk_A": 2.03, "repeat_in_coincidence_cells": 1, "found_by": "A search of 1,266 trials on interatomic potentials, ranked by the learned PET-MAD, varied the grains' slide, the boundary's number of atoms and its repeat, at the crystal's composition. r²SCAN relaxed the lowest candidates, and this is the lowest of those that ended soundly, or the simplest that ties with it. Another form lies within 3% of its energy.", "electron's_potential_in_the_upper_grain_over_the_lower_eV": -0.46, "parted_faces": "That work of separation is to the faces that its cut leaves. "}, "gap_of_the_perfect_crystal_eV": {"r²SCAN": 4.59, "HSE06": 5.68, "DD-PBE0": 6.15, "PBEsol": 4.0}, "doubts": ["Some of these results are doubtful; see the notes after them."], "in_the_perfect_crystal": [{"defect": "the Hf vacancy", "searched": {"PET-MAD": {"starts": 5, "forms": 8, "paths": 103}, "r²SCAN": {"forms": 8, "paths": 3, "further_tops_looked_at": 1}}, "forms": [{"form": "A", "emptiest_Hf_site_before_it_was_emptied": {"neighbours_A": {"O": [2.04, 2.05, 2.14, 2.14, 2.16, 2.24, 2.25]}, "next_atom_beyond_those_A": 3.31, "Voronoi_volume_A3": 9.2}, "nearest_atom_to_that_site_now_A": 2.14, "levels": {"r²SCAN": {"highest_filled": {"eV": 0.33, "share_near_the_defect": 0.71}, "lowest_empty": {"eV": 4.63, "share_near_the_defect": 0.01}}, "HSE06": {"highest_filled": {"eV": 0.35, "share_near_the_defect": 0.71}, "lowest_empty": {"eV": 5.72, "share_near_the_defect": 0.01}}}, "over_the_lowest_form_eV": {"r²SCAN": 0.0}}, {"form": "B", "emptiest_Hf_site_before_it_was_emptied": {"neighbours_A": {"O": [2.04, 2.05, 2.14, 2.14, 2.16, 2.24, 2.25]}, "next_atom_beyond_those_A": 3.31, "Voronoi_volume_A3": 9.2}, "nearest_atom_to_that_site_now_A": 2.19, "host_atoms_well_off_their_sites": 1, "levels": {"r²SCAN": {"highest_filled": {"eV": 0.07, "share_near_the_defect": 0.35}, "lowest_empty": {"eV": 4.64, "share_near_the_defect": 0.02}}}, "over_the_lowest_form_eV": {"r²SCAN": 1.12}}, {"form": "C", "emptiest_Hf_site_before_it_was_emptied": {"neighbours_A": {"O": [2.04, 2.05, 2.14, 2.14, 2.16, 2.24, 2.25]}, "next_atom_beyond_those_A": 3.31, "Voronoi_volume_A3": 9.2}, "nearest_atom_to_that_site_now_A": 2.08, "host_atoms_well_off_their_sites": 1, "levels": {"r²SCAN": {"highest_filled": {"eV": 0.25, "share_near_the_defect": 0.54}, "lowest_empty": {"eV": 4.61, "share_near_the_defect": 0.02}}}, "over_the_lowest_form_eV": {"r²SCAN": 1.18}}, {"form": "D", "emptiest_Hf_site_before_it_was_emptied": {"neighbours_A": {"O": [2.04, 2.05, 2.14, 2.14, 2.16, 2.24, 2.25]}, "next_atom_beyond_those_A": 3.31, "Voronoi_volume_A3": 9.2}, "nearest_atom_to_that_site_now_A": 2.12, "host_atoms_well_off_their_sites": 1, "levels": {"r²SCAN": {"highest_filled": {"eV": 0.2, "share_near_the_defect": 0.62}, "lowest_empty": {"eV": 4.63, "share_near_the_defect": 0.01}}}, "over_the_lowest_form_eV": {"r²SCAN": 1.72}}, {"form": "E", "emptiest_Hf_site_before_it_was_emptied": {"neighbours_A": {"O": [2.04, 2.05, 2.14, 2.14, 2.16, 2.24, 2.25]}, "next_atom_beyond_those_A": 3.31, "Voronoi_volume_A3": 9.2}, "nearest_atom_to_that_site_now_A": 2.16, "host_atoms_well_off_their_sites": 1, "levels": {"r²SCAN": {"highest_filled": {"eV": 0.35, "share_near_the_defect": 0.68}, "lowest_empty": {"eV": 4.62, "share_near_the_defect": 0.02}}}, "over_the_lowest_form_eV": {"r²SCAN": 2.38}}, {"form": "F", "emptiest_Hf_site_before_it_was_emptied": {"neighbours_A": {"O": [2.04, 2.05, 2.14, 2.14, 2.16, 2.24, 2.25]}, "next_atom_beyond_those_A": 3.31, "Voronoi_volume_A3": 9.2}, "nearest_atom_to_that_site_now_A": 2.03, "host_atoms_well_off_their_sites": 1, "levels": {"r²SCAN": {"highest_filled": {"eV": 0.19, "share_near_the_defect": 0.1}, "lowest_empty": {"eV": 4.63, "share_near_the_defect": 0.01}}}, "over_the_lowest_form_eV": {"r²SCAN": 3.02}}, {"form": "G", "emptiest_Hf_site_before_it_was_emptied": {"neighbours_A": {"O": [2.04, 2.05, 2.14, 2.14, 2.16, 2.24, 2.25]}, "next_atom_beyond_those_A": 3.31, "Voronoi_volume_A3": 9.2}, "nearest_atom_to_that_site_now_A": 2.08, "host_atoms_well_off_their_sites": 1, "levels": {"r²SCAN": {"highest_filled": {"eV": 0.31, "share_near_the_defect": 0.05}, "lowest_empty": {"eV": 4.63, "share_near_the_defect": 0.02}}}, "over_the_lowest_form_eV": {"r²SCAN": 4.44}}], "main_hops": [{"hop": 1, "between_forms": ["A", "B"], "atoms_that_move_A": [["Hf", 1.56]], "Hf_at_the_top": {"neighbours_A": {"O": [1.95, 1.98, 2.03, 2.13, 2.37]}, "next_atom_beyond_those_A": 2.69, "Voronoi_volume_A3": 10.4, "Bader_charge_e": 2.69}, "levels": {"r²SCAN": {"highest_filled": {"eV": 0.3, "share_near_the_defect": 0.73}, "lowest_empty": {"eV": 4.64, "share_near_the_defect": 0.02}}}, "top_over_its_two_ends_eV": {"r²SCAN": [1.86, 0.74]}, "top_over_the_lowest_form_eV": {"r²SCAN": 1.86}}, {"hop": 2, "between_forms": ["B", "B"], "atoms_that_move_A": [["Hf", 1.63]], "Hf_at_the_top": {"neighbours_A": {"O": [1.99, 1.99, 2.02, 2.02, 2.36, 2.36]}, "next_atom_beyond_those_A": 3.07, "Voronoi_volume_A3": 9.7, "Bader_charge_e": 2.67}, "levels": {"r²SCAN": {"highest_filled": {"eV": 0.11, "share_near_the_defect": 0.43}, "lowest_empty": {"eV": 4.63, "share_near_the_defect": 0.08}}}, "top_over_its_two_ends_eV": {"r²SCAN": [0.79, 0.79]}, "top_over_the_lowest_form_eV": {"r²SCAN": 1.91}}, {"hop": 3, "between_forms": ["A", "A"], "atoms_that_move_A": [["Hf", 2.9]], "Hf_at_the_top": {"neighbours_A": {"O": [1.86, 1.92, 2.0, 2.33]}, "next_atom_beyond_those_A": 2.75, "Voronoi_volume_A3": 11.4, "Bader_charge_e": 2.65}, "levels": {"r²SCAN": {"highest_filled": {"eV": 0.22, "share_near_the_defect": 0.61}, "lowest_empty": {"eV": 4.64, "share_near_the_defect": 0.01}}, "HSE06": {"highest_filled": {"eV": 0.23, "share_near_the_defect": 0.62}, "lowest_empty": {"eV": 5.73, "share_near_the_defect": 0.01}}}, "top_over_its_two_ends_eV": {"r²SCAN": [2.22, 2.22]}, "top_over_the_lowest_form_eV": {"r²SCAN": 2.22}}], "lowest_route_in_any_direction": {"hops_in_a_repeat": 4, "repeat_A": 5.29, "highest_hop": 3, "migration_barrier_eV": {"r²SCAN": 2.22, "HSE06": 2.23, "DD-PBE0": 2.22, "PBEsol": 2.15}}}], "at_the_boundary": [{"defect": "the Hf vacancy", "searched": {"PET-MAD": {"starts": 42, "forms": 33, "paths": 163}, "r²SCAN": {"forms": 19, "paths": 9, "further_tops_looked_at": 38}}, "forms": [{"form": "A", "emptiest_Hf_site_before_it_was_emptied": {"height_A": 0.29, "neighbours_A": {"O": [2.02, 2.02, 2.11, 2.13, 2.21, 2.24, 2.61]}, "next_atom_beyond_those_A": 3.3, "Voronoi_volume_A3": 9.7}, "nearest_atom_to_that_site_now_A": 2.18, "levels": {"r²SCAN": {"highest_filled": {"eV": 1.06, "share_near_the_defect": 0.78}, "lowest_empty": {"eV": 4.18, "share_near_the_defect": 0.0}}, "HSE06": {"highest_filled": {"eV": 1.11, "share_near_the_defect": 0.77}, "lowest_empty": {"eV": 5.25, "share_near_the_defect": 0.0}}}, "over_the_lowest_form_eV": {"r²SCAN": 0.0}}, {"form": "B", "emptiest_Hf_site_before_it_was_emptied": {"height_A": 0.29, "neighbours_A": {"O": [2.02, 2.02, 2.11, 2.13, 2.21, 2.24, 2.61]}, "next_atom_beyond_those_A": 3.3, "Voronoi_volume_A3": 9.7}, "nearest_atom_to_that_site_now_A": 2.18, "levels": {"r²SCAN": {"highest_filled": {"eV": 1.02, "share_near_the_defect": 0.77}, "lowest_empty": {"eV": 4.2, "share_near_the_defect": 0.0}}}, "over_the_lowest_form_eV": {"r²SCAN": 0.11}}, {"form": "C", "emptiest_Hf_site_before_it_was_emptied": {"height_A": 0.29, "neighbours_A": {"O": [2.02, 2.02, 2.11, 2.13, 2.21, 2.24, 2.61]}, "next_atom_beyond_those_A": 3.3, "Voronoi_volume_A3": 9.7}, "nearest_atom_to_that_site_now_A": 2.16, "levels": {"r²SCAN": {"highest_filled": {"eV": 1.07, "share_near_the_defect": 0.79}, "lowest_empty": {"eV": 4.17, "share_near_the_defect": 0.0}}}, "over_the_lowest_form_eV": {"r²SCAN": 0.16}}, {"form": "D", "emptiest_Hf_site_before_it_was_emptied": {"height_A": 1.63, "neighbours_A": {"O": [2.02, 2.15, 2.15, 2.18, 2.2, 2.21, 2.26]}, "next_atom_beyond_those_A": 3.14, "Voronoi_volume_A3": 9.5}, "nearest_atom_to_that_site_now_A": 2.06, "levels": {"r²SCAN": {"highest_filled": {"eV": 0.73, "share_near_the_defect": 0.06}, "lowest_empty": {"eV": 4.21, "share_near_the_defect": 0.0}}}, "over_the_lowest_form_eV": {"r²SCAN": 0.44}}, {"form": "E", "emptiest_Hf_site_before_it_was_emptied": {"height_A": 3.3, "neighbours_A": {"O": [2.03, 2.12, 2.13, 2.13, 2.15, 2.18, 2.23]}, "next_atom_beyond_those_A": 3.32, "Voronoi_volume_A3": 9.2}, "nearest_atom_to_that_site_now_A": 2.1, "levels": {"r²SCAN": {"highest_filled": {"eV": 0.93, "share_near_the_defect": 0.22}, "lowest_empty": {"eV": 4.25, "share_near_the_defect": 0.0}}}, "over_the_lowest_form_eV": {"r²SCAN": 0.47}}, {"form": "F", "emptiest_Hf_site_before_it_was_emptied": {"height_A": 2.99, "neighbours_A": {"O": [2.02, 2.07, 2.12, 2.13, 2.18, 2.21, 2.33]}, "next_atom_beyond_those_A": 3.36, "Voronoi_volume_A3": 9.2}, "nearest_atom_to_that_site_now_A": 2.1, "levels": {"r²SCAN": {"highest_filled": {"eV": 0.66, "share_near_the_defect": 0.09}, "lowest_empty": {"eV": 4.25, "share_near_the_defect": 0.0}}}, "over_the_lowest_form_eV": {"r²SCAN": 0.59}}, {"form": "G", "emptiest_Hf_site_before_it_was_emptied": {"height_A": 1.4, "neighbours_A": {"O": [2.07, 2.1, 2.11, 2.12, 2.14, 2.16, 2.32]}, "next_atom_beyond_those_A": 3.05, "Voronoi_volume_A3": 9.1}, "nearest_atom_to_that_site_now_A": 2.1, "levels": {"r²SCAN": {"highest_filled": {"eV": 0.78, "share_near_the_defect": 0.48}, "lowest_empty": {"eV": 4.18, "share_near_the_defect": 0.0}}}, "over_the_lowest_form_eV": {"r²SCAN": 0.6}}, {"form": "H", "emptiest_Hf_site_before_it_was_emptied": {"height_A": 1.4, "neighbours_A": {"O": [2.07, 2.1, 2.11, 2.12, 2.14, 2.16, 2.32]}, "next_atom_beyond_those_A": 3.05, "Voronoi_volume_A3": 9.1}, "nearest_atom_to_that_site_now_A": 2.1, "levels": {"r²SCAN": {"highest_filled": {"eV": 0.78, "share_near_the_defect": 0.46}, "lowest_empty": {"eV": 4.18, "share_near_the_defect": 0.0}}}, "over_the_lowest_form_eV": {"r²SCAN": 0.64}}, {"form": "I", "emptiest_Hf_site_before_it_was_emptied": {"height_A": 1.4, "neighbours_A": {"O": [2.07, 2.1, 2.11, 2.12, 2.14, 2.16, 2.32]}, "next_atom_beyond_those_A": 3.05, "Voronoi_volume_A3": 9.1}, "nearest_atom_to_that_site_now_A": 2.04, "host_atoms_well_off_their_sites": 2, "levels": {"r²SCAN": {"highest_filled": {"eV": 0.85, "share_near_the_defect": 0.05}, "lowest_empty": {"eV": 4.2, "share_near_the_defect": 0.0}}}, "over_the_lowest_form_eV": {"r²SCAN": 2.9}}, {"form": "J", "emptiest_Hf_site_before_it_was_emptied": {"height_A": 1.4, "neighbours_A": {"O": [2.07, 2.1, 2.11, 2.12, 2.14, 2.16, 2.32]}, "next_atom_beyond_those_A": 3.05, "Voronoi_volume_A3": 9.1}, "nearest_atom_to_that_site_now_A": 2.08, "host_atoms_well_off_their_sites": 1, "levels": {"r²SCAN": {"highest_filled": {"eV": 0.87, "share_near_the_defect": 0.02}, "lowest_empty": {"eV": 4.18, "share_near_the_defect": 0.0}}}, "over_the_lowest_form_eV": {"r²SCAN": 3.09}}], "main_hops": [{"hop": 1, "between_forms": ["H", "A"], "atoms_that_move_A": [["Hf", 2.21]], "Hf_at_the_top": {"height_A": 0.6, "neighbours_A": {"O": [1.95, 1.95, 2.1, 2.12, 2.46, 2.51]}, "next_atom_beyond_those_A": 3.03, "Voronoi_volume_A3": 11.0, "Bader_charge_e": 2.67}, "levels": {"r²SCAN": {"highest_filled": {"eV": 0.72, "share_near_the_defect": 0.43}, "lowest_empty": {"eV": 4.17, "share_near_the_defect": 0.0}}}, "top_over_its_two_ends_eV": {"r²SCAN": [1.17, 1.81]}, "top_over_the_lowest_form_eV": {"r²SCAN": 1.81}}, {"hop": 2, "between_forms": ["I", "A"], "atoms_that_move_A": [["Hf", 2.41], ["Hf", 2.17]], "Hf_at_the_top": {"height_A": 0.37, "neighbours_A": {"O": [2.0, 2.05, 2.1, 2.12, 2.19, 2.35]}, "next_atom_beyond_those_A": 3.22, "Voronoi_volume_A3": 9.8, "Bader_charge_e": 2.71}, "levels": {"r²SCAN": {"highest_filled": {"eV": 0.88, "share_near_the_defect": 0.24}, "lowest_empty": {"eV": 4.2, "share_near_the_defect": 0.0}}}, "top_over_its_two_ends_eV": {"r²SCAN": [0.24, 3.15]}, "top_over_the_lowest_form_eV": {"r²SCAN": 3.15}}, {"hop": 3, "between_forms": ["H", "J"], "atoms_that_move_A": [["Hf", 1.75]], "Hf_at_the_top": {"height_A": 0.14, "neighbours_A": {"O": [1.93, 1.98, 2.05, 2.09, 2.12]}, "next_atom_beyond_those_A": 3.0, "Voronoi_volume_A3": 10.4, "Bader_charge_e": 2.67}, "levels": {"r²SCAN": {"highest_filled": {"eV": 0.8, "share_near_the_defect": 0.31}, "lowest_empty": {"eV": 4.17, "share_near_the_defect": 0.0}}}, "top_over_its_two_ends_eV": {"r²SCAN": [2.56, 0.12]}, "top_over_the_lowest_form_eV": {"r²SCAN": 3.2}}, {"hop": 4, "between_forms": ["I", "J"], "atoms_that_move_A": [["Hf", 1.24]], "Hf_at_the_top": {"height_A": 0.2, "neighbours_A": {"O": [1.99, 2.07, 2.11, 2.17, 2.32, 2.52]}, "next_atom_beyond_those_A": 2.71, "Voronoi_volume_A3": 10.2, "Bader_charge_e": 2.72}, "levels": {"r²SCAN": {"highest_filled": {"eV": 0.84, "share_near_the_defect": 0.07}, "lowest_empty": {"eV": 4.18, "share_near_the_defect": 0.0}}, "HSE06": {"highest_filled": {"eV": 0.87, "share_near_the_defect": 0.08}, "lowest_empty": {"eV": 5.25, "share_near_the_defect": 0.0}}}, "top_over_its_two_ends_eV": {"r²SCAN": [0.41, 0.23]}, "top_over_the_lowest_form_eV": {"r²SCAN": 3.32}}], "lowest_route_along_[100]": {"hops_in_a_repeat": 4, "repeat_A": {"[100]": 4.24, "normal to [100]": 7.36}, "highest_hop": 4, "migration_barrier_eV": {"r²SCAN": 3.32, "HSE06": 3.36, "DD-PBE0": 3.33, "PBEsol": 3.14}}, "lowest_route_along_the_normal_to_[100]": {"hops_in_a_repeat": 4, "repeat_A": {"[100]": 4.24, "normal to [100]": 7.36}, "highest_hop": 4, "migration_barrier_eV": {"r²SCAN": 3.32, "HSE06": 3.36, "DD-PBE0": 3.33, "PBEsol": 3.14}}}], "result": {"in the perfect crystal": {"migration_barrier_eV": {"r²SCAN": 2.22, "HSE06": 2.23, "DD-PBE0": 2.22, "PBEsol": 2.15}}, "along [100]": {"migration_barrier_eV": {"r²SCAN": 3.32, "HSE06": 3.36, "DD-PBE0": 3.33, "PBEsol": 3.14}}, "along the normal to [100]": {"migration_barrier_eV": {"r²SCAN": 3.32, "HSE06": 3.36, "DD-PBE0": 3.33, "PBEsol": 3.14}}, "easiest_direction_less_the_perfect_crystal_eV": {"r²SCAN": 1.1, "HSE06": 1.12, "DD-PBE0": 1.11, "PBEsol": 0.98}, "agreement": "The methods agree on the sign. In r²SCAN, HSE06, DD-PBE0 and PBEsol the migration barrier is higher along the boundary. They span 0.14 eV, or 13% of the largest. A charged cell gives no segregation energy, so this doesn't say whether the boundary carries more or less than the crystal. A barrier can be higher only because the defect is bound.", "log10_rates": {"about": "The common logarithm of (kT/h) exp(−E/kT), per second, with that migration barrier as E. The prefactor is assumed, and entropies and correlation are left out, so it may be off by a few powers of ten. It's for a defect that is already there.", "at_400_C": {"easiest direction": {"r²SCAN": -11.7, "HSE06": -12.0, "DD-PBE0": -11.8, "PBEsol": -10.4, "spread": 1.6}, "perfect crystal": {"r²SCAN": -3.5, "HSE06": -3.5, "DD-PBE0": -3.5, "PBEsol": -2.9, "spread": 0.6}}, "at_1000_C": {"easiest direction": {"r²SCAN": 0.3, "HSE06": 0.1, "DD-PBE0": 0.2, "PBEsol": 1.0, "spread": 0.9}, "perfect crystal": {"r²SCAN": 4.6, "HSE06": 4.6, "DD-PBE0": 4.6, "PBEsol": 4.9, "spread": 0.3}}}}, "structures": {"of": "the Hf vacancy, at the boundary, relaxed in r²SCAN", "cell_A": [[9.3556, -7.3571, 0.0], [5.9847, 7.3571, 0.0], [-0.0218, 0.1695, 32.8333]], "boundary_at_z_A": 16.42, "symbols": "O O O O O O O O O O O O O O O O O O O O O O O O O O O Hf Hf Hf Hf Hf Hf Hf Hf Hf Hf Hf Hf O O O O O O O O O O O O O O O O O O O O O O O O O O O O O O O O O O O O O O O O O O O O O O O O O O O O O O O O O O O O O O O O O O O O O O O O O O O O O O O O O O O O O O O O O O O O O O O O O O O O O O O O O O O O O O O O O O O O O O O O O O O O O O O O O O O O O O O O O O O O O O O O O O O O O O O O O O O O O O O O O O O O O O O O O O O O O O O O O O O O O O O O O O O O O Hf Hf Hf Hf Hf Hf Hf Hf Hf Hf Hf Hf Hf Hf Hf Hf Hf Hf Hf Hf Hf Hf Hf Hf Hf Hf Hf Hf Hf Hf Hf Hf Hf Hf Hf Hf Hf Hf Hf Hf Hf Hf Hf Hf Hf Hf Hf Hf Hf Hf Hf Hf Hf Hf Hf Hf Hf Hf Hf Hf Hf Hf Hf Hf Hf Hf Hf Hf Hf Hf Hf Hf Hf Hf Hf Hf Hf Hf Hf Hf Hf Hf Hf Hf Hf Hf Hf Hf Hf Hf Hf Hf Hf Hf Hf", "lowest_form_A": [[0.29, 0.62, 0.23], [1.7, 5.39, 1.12], [0.68, 0.89, 30.3], [4.06, 4.68, 30.62], [3.3, 1.21, 30.68], [1.67, 5.6, 31.04], [1.12, 3.09, 32.28], [4.02, 6.58, 32.41], [3.61, 2.86, 32.51], [5.4, 0.62, 0.23], [6.82, 5.39, 1.12], [5.79, 0.89, 30.3], [9.18, 4.68, 30.62], [8.42, 1.21, 30.68], [6.78, 5.6, 31.04], [6.23, 3.09, 32.28], [9.13, 6.58, 32.41], [8.73, 2.86, 32.51], [10.51, 0.62, 0.23], [11.93, 5.39, 1.12], [10.91, 0.89, 30.3], [14.29, 4.68, 30.62], [13.53, 1.21, 30.68], [11.9, 5.6, 31.04], [11.35, 3.09, 32.28], [14.25, 6.58, 32.41], [13.84, 2.86, 32.51], [5.15, 6.66, 30.52], [4.84, 2.72, 30.76], [2.14, 1.22, 32.44], [2.81, 4.78, 32.51], [10.27, 6.66, 30.52], [9.95, 2.72, 30.76], [7.25, 1.22, 32.44], [7.92, 4.78, 32.51], [15.38, 6.66, 30.52], [15.07, 2.72, 30.76], [12.37, 1.22, 32.44], [13.04, 4.78, 32.51], [3.03, 0.94, 1.43], [4.08, 4.46, 1.45], [1.39, 2.93, 2.31], [0.19, 0.62, 2.69], [3.57, 6.49, 3.2], [3.67, 2.7, 3.36], [0.76, 5.45, 3.47], [0.99, 1.94, 4.9], [3.17, 4.62, 4.98], [3.23, 0.8, 5.15], [1.4, 6.72, 5.95], [5.45, 4.36, 6.03], [2.74, 2.87, 6.91], [3.67, 6.39, 7.03], [5.01, 1.82, 7.2], [0.96, 5.57, 8.48], [2.31, 0.96, 8.66], [3.24, 4.51, 8.82], [0.52, 3.02, 9.68], [4.59, 0.65, 9.72], [2.73, 6.57, 10.58], [2.81, 2.71, 10.69], [5.03, 5.51, 10.84], [5.19, 1.88, 12.2], [2.28, 4.62, 12.31], [2.38, 0.85, 12.5], [5.64, 6.74, 13.36], [4.56, 4.39, 13.36], [1.91, 2.9, 14.26], [2.8, 6.42, 14.21], [4.21, 1.88, 14.52], [6.02, 6.46, 16.03], [2.37, 4.6, 16.1], [1.96, 0.97, 16.1], [5.05, 4.04, 16.04], [4.25, 1.87, 17.57], [2.58, 6.39, 18.03], [1.9, 2.83, 17.94], [5.53, 6.69, 18.66], [4.55, 4.33, 18.79], [2.35, 0.8, 19.63], [2.29, 4.59, 19.86], [5.11, 1.65, 19.95], [5.06, 5.62, 21.29], [2.81, 2.68, 21.45], [2.73, 6.59, 21.6], [0.44, 3.08, 22.28], [4.68, 0.69, 22.63], [3.21, 4.55, 23.32], [2.32, 1.05, 23.51], [0.86, 5.43, 23.67], [5.11, 2.1, 24.96], [3.66, 6.46, 25.11], [2.75, 2.98, 25.31], [1.31, 6.84, 25.97], [5.57, 4.46, 26.35], [3.22, 0.95, 26.98], [3.19, 4.83, 27.17], [0.84, 1.78, 27.35], [0.88, 6.0, 28.67], [3.69, 2.87, 28.76], [3.62, 6.73, 28.97], [1.31, 3.27, 29.54], [8.14, 0.94, 1.43], [9.19, 4.46, 1.45], [6.5, 2.93, 2.31], [5.31, 0.62, 2.69], [8.68, 6.49, 3.2], [8.78, 2.7, 3.36], [5.87, 5.45, 3.47], [6.1, 1.94, 4.9], [8.28, 4.62, 4.99], [8.35, 0.8, 5.14], [6.51, 6.72, 5.96], [10.57, 4.36, 6.02], [7.85, 2.87, 6.91], [8.78, 6.39, 7.02], [10.12, 1.81, 7.21], [6.06, 5.56, 8.49], [7.42, 0.96, 8.66], [8.34, 4.5, 8.81], [5.62, 3.02, 9.69], [9.7, 0.66, 9.74], [7.86, 6.57, 10.55], [7.91, 2.71, 10.71], [10.11, 5.44, 10.79], [10.31, 1.95, 12.23], [7.44, 4.65, 12.32], [7.49, 0.86, 12.51], [10.88, 6.71, 13.05], [9.7, 4.43, 13.42], [6.96, 2.85, 14.24], [8.03, 6.42, 14.26], [9.35, 1.98, 14.59], [10.8, 6.78, 15.53], [7.63, 4.57, 16.03], [6.98, 0.94, 16.15], [10.09, 4.51, 16.23], [9.36, 1.96, 17.55], [7.91, 6.3, 17.89], [6.97, 2.89, 17.95], [10.51, 6.65, 18.44], [9.8, 4.26, 19.04], [7.44, 0.8, 19.63], [7.45, 4.63, 19.9], [10.17, 1.52, 19.92], [10.24, 5.74, 21.28], [7.9, 2.67, 21.45], [7.85, 6.58, 21.64], [5.56, 3.06, 22.32], [9.8, 0.7, 22.63], [8.33, 4.55, 23.32], [7.45, 1.05, 23.51], [5.98, 5.46, 23.68], [10.23, 2.12, 24.94], [8.78, 6.46, 25.12], [7.86, 2.98, 25.31], [6.43, 6.83, 25.99], [10.69, 4.46, 26.36], [8.33, 0.95, 26.98], [8.31, 4.83, 27.17], [5.95, 1.78, 27.35], [5.99, 6.0, 28.67], [8.81, 2.87, 28.76], [8.74, 6.73, 28.97], [6.42, 3.27, 29.54], [13.25, 0.94, 1.43], [14.31, 4.46, 1.45], [11.62, 2.93, 2.31], [10.42, 0.62, 2.69], [13.8, 6.49, 3.2], [13.9, 2.7, 3.36], [10.98, 5.45, 3.47], [11.21, 1.94, 4.9], [13.4, 4.62, 4.98], [13.46, 0.8, 5.15], [11.62, 6.72, 5.95], [15.69, 4.36, 6.03], [12.96, 2.87, 6.9], [13.9, 6.39, 7.02], [15.24, 1.82, 7.2], [11.18, 5.56, 8.48], [12.54, 0.96, 8.67], [13.46, 4.5, 8.79], [10.76, 3.02, 9.67], [14.82, 0.67, 9.72], [12.96, 6.56, 10.55], [13.05, 2.74, 10.71], [15.2, 5.43, 10.78], [15.44, 1.86, 12.25], [12.53, 4.64, 12.33], [12.63, 0.91, 12.51], [15.94, 6.79, 12.99], [14.84, 4.42, 13.39], [12.14, 2.94, 14.23], [13.16, 6.4, 14.32], [14.5, 1.92, 14.64], [15.87, 6.81, 15.45], [12.64, 4.62, 16.09], [11.84, 1.2, 16.11], [15.17, 4.51, 16.22], [14.49, 1.9, 17.53], [12.89, 6.33, 17.89], [12.14, 2.88, 18.01], [15.44, 6.66, 18.15], [14.91, 4.31, 18.98], [12.61, 0.86, 19.65], [12.56, 4.68, 19.86], [15.38, 1.68, 19.91], [15.36, 5.75, 21.25], [13.02, 2.72, 21.44], [12.98, 6.59, 21.64], [10.65, 3.08, 22.25], [14.89, 0.7, 22.56], [13.45, 4.55, 23.32], [12.56, 1.06, 23.5], [11.08, 5.42, 23.68], [15.33, 2.09, 24.94], [13.89, 6.46, 25.12], [12.98, 2.98, 25.3], [11.54, 6.83, 25.98], [15.8, 4.46, 26.34], [13.44, 0.95, 26.98], [13.43, 4.83, 27.17], [11.06, 1.78, 27.34], [11.11, 6.0, 28.67], [13.92, 2.87, 28.76], [13.85, 6.73, 28.97], [11.53, 3.27, 29.54], [4.77, 2.35, 1.48], [5.19, 6.48, 1.67], [2.54, 4.57, 2.98], [2.06, 1.17, 3.36], [4.76, 6.12, 5.09], [4.31, 2.76, 5.44], [1.66, 0.93, 6.68], [2.11, 4.92, 6.96], [3.87, 2.46, 8.82], [4.31, 6.45, 9.12], [1.67, 4.62, 10.34], [1.21, 1.25, 10.68], [3.85, 6.21, 12.51], [3.43, 2.8, 12.76], [0.86, 0.92, 14.12], [1.25, 5.05, 14.38], [3.27, 2.82, 16.04], [1.23, 4.84, 17.76], [0.82, 0.84, 17.98], [3.44, 2.73, 19.36], [3.84, 6.15, 19.63], [1.22, 1.25, 21.45], [1.67, 4.63, 21.8], [4.32, 6.5, 23.03], [3.88, 2.52, 23.35], [2.1, 5.01, 25.18], [1.66, 1.02, 25.5], [4.33, 2.91, 26.74], [4.76, 6.29, 27.05], [2.13, 1.43, 28.85], [2.52, 4.84, 29.16], [9.88, 2.35, 1.48], [10.31, 6.48, 1.67], [7.65, 4.57, 2.98], [7.18, 1.17, 3.36], [9.88, 6.12, 5.08], [9.43, 2.76, 5.44], [6.78, 0.93, 6.68], [7.21, 4.92, 6.96], [8.99, 2.46, 8.84], [9.43, 6.44, 9.08], [6.77, 4.62, 10.35], [6.33, 1.24, 10.69], [9.02, 6.16, 12.4], [8.53, 2.81, 12.8], [5.88, 0.86, 14.08], [6.16, 5.0, 14.48], [8.18, 2.64, 16.06], [8.88, 6.31, 16.07], [6.09, 4.99, 17.54], [5.92, 0.9, 18.07], [8.53, 2.74, 19.36], [8.95, 6.1, 19.7], [6.33, 1.24, 21.49], [6.76, 4.63, 21.81], [9.44, 6.51, 23.05], [9.0, 2.52, 23.33], [7.21, 5.01, 25.18], [6.77, 1.03, 25.5], [9.45, 2.91, 26.73], [9.88, 6.29, 27.05], [7.25, 1.43, 28.85], [7.63, 4.84, 29.16], [15.0, 2.35, 1.48], [15.42, 6.48, 1.67], [12.76, 4.57, 2.98], [12.29, 1.17, 3.37], [15.0, 6.12, 5.08], [14.54, 2.77, 5.44], [11.89, 0.93, 6.69], [12.33, 4.92, 6.95], [14.1, 2.46, 8.83], [14.55, 6.45, 9.08], [11.91, 4.61, 10.34], [11.43, 1.26, 10.72], [14.15, 6.18, 12.42], [13.69, 2.82, 12.8], [11.01, 0.85, 14.11], [11.41, 5.02, 14.34], [13.26, 2.63, 16.06], [14.08, 6.26, 16.16], [11.36, 4.83, 17.8], [11.05, 0.87, 18.0], [13.72, 2.74, 19.38], [14.1, 6.12, 19.66], [11.44, 1.26, 21.44], [11.89, 4.64, 21.81], [14.56, 6.52, 23.05], [14.11, 2.52, 23.33], [12.33, 5.01, 25.18], [11.89, 1.03, 25.48], [14.56, 2.91, 26.73], [14.99, 6.29, 27.05], [12.36, 1.43, 28.84], [12.75, 4.84, 29.16]], "top_of_the_easiest_route_A": [[0.29, 0.62, 0.23], [1.7, 5.39, 1.12], [0.68, 0.89, 30.3], [4.06, 4.68, 30.62], [3.3, 1.21, 30.68], [1.67, 5.6, 31.04], [1.12, 3.09, 32.28], [4.02, 6.58, 32.41], [3.61, 2.86, 32.51], [5.4, 0.62, 0.23], [6.82, 5.39, 1.12], [5.79, 0.89, 30.3], [9.18, 4.68, 30.62], [8.42, 1.21, 30.68], [6.78, 5.6, 31.04], [6.23, 3.09, 32.28], [9.13, 6.58, 32.41], [8.73, 2.86, 32.51], [10.51, 0.62, 0.23], [11.93, 5.39, 1.12], [10.91, 0.89, 30.3], [14.29, 4.68, 30.62], [13.53, 1.21, 30.68], [11.9, 5.6, 31.04], [11.35, 3.09, 32.28], [14.25, 6.58, 32.41], [13.84, 2.86, 32.51], [5.15, 6.66, 30.52], [4.84, 2.72, 30.76], [2.14, 1.22, 32.44], [2.81, 4.78, 32.51], [10.27, 6.66, 30.52], [9.95, 2.72, 30.76], [7.25, 1.22, 32.44], [7.92, 4.78, 32.51], [15.38, 6.66, 30.52], [15.07, 2.72, 30.76], [12.37, 1.22, 32.44], [13.04, 4.78, 32.51], [3.02, 0.94, 1.43], [4.08, 4.46, 1.46], [1.39, 2.93, 2.31], [0.19, 0.62, 2.69], [3.57, 6.5, 3.2], [3.67, 2.71, 3.36], [0.76, 5.45, 3.47], [0.98, 1.94, 4.91], [3.16, 4.63, 4.99], [3.23, 0.81, 5.15], [1.4, 6.72, 5.96], [5.45, 4.36, 6.03], [2.73, 2.88, 6.91], [3.67, 6.4, 7.02], [5.0, 1.82, 7.21], [0.96, 5.56, 8.49], [2.31, 0.97, 8.67], [3.23, 4.51, 8.81], [0.53, 3.03, 9.68], [4.58, 0.67, 9.74], [2.74, 6.56, 10.57], [2.8, 2.75, 10.72], [5.0, 5.49, 10.83], [5.21, 1.97, 12.21], [2.33, 4.66, 12.37], [2.38, 0.89, 12.53], [5.74, 6.72, 13.19], [4.6, 4.44, 13.41], [1.85, 2.89, 14.28], [3.03, 6.51, 14.43], [4.28, 2.03, 14.59], [5.94, 6.96, 15.7], [2.41, 4.61, 16.1], [2.05, 0.95, 16.16], [4.95, 4.75, 16.17], [4.38, 2.09, 17.51], [2.78, 6.36, 17.86], [1.88, 2.81, 17.96], [5.32, 6.59, 18.36], [4.68, 4.23, 19.06], [2.34, 0.8, 19.62], [2.31, 4.65, 19.83], [5.04, 1.44, 19.92], [5.14, 5.73, 21.28], [2.8, 2.68, 21.42], [2.75, 6.53, 21.69], [0.42, 3.04, 22.24], [4.71, 0.69, 22.63], [3.22, 4.52, 23.32], [2.35, 1.05, 23.5], [0.84, 5.36, 23.67], [5.13, 2.12, 24.94], [3.67, 6.44, 25.12], [2.76, 2.97, 25.32], [1.3, 6.82, 25.95], [5.59, 4.45, 26.37], [3.22, 0.95, 26.98], [3.2, 4.83, 27.17], [0.83, 1.76, 27.35], [0.88, 6.0, 28.67], [3.69, 2.86, 28.76], [3.63, 6.73, 28.98], [1.31, 3.27, 29.54], [8.14, 0.94, 1.43], [9.19, 4.46, 1.46], [6.5, 2.93, 2.31], [5.3, 0.62, 2.69], [8.68, 6.5, 3.2], [8.78, 2.71, 3.36], [5.87, 5.45, 3.47], [6.1, 1.94, 4.9], [8.28, 4.62, 4.99], [8.34, 0.8, 5.15], [6.5, 6.72, 5.96], [10.56, 4.36, 6.03], [7.85, 2.87, 6.9], [8.78, 6.4, 7.02], [10.12, 1.82, 7.2], [6.06, 5.57, 8.49], [7.41, 0.97, 8.67], [8.33, 4.51, 8.8], [5.62, 3.03, 9.68], [9.7, 0.66, 9.72], [7.83, 6.59, 10.56], [7.91, 2.74, 10.69], [10.09, 5.46, 10.77], [10.26, 1.88, 12.2], [7.4, 4.66, 12.31], [7.51, 0.89, 12.48], [10.87, 6.81, 12.91], [9.74, 4.44, 13.22], [6.98, 2.96, 14.26], [8.1, 6.36, 14.34], [9.33, 1.99, 14.58], [10.79, 6.8, 15.34], [7.53, 4.61, 16.14], [6.94, 0.96, 16.08], [10.0, 4.36, 15.88], [9.54, 2.02, 17.43], [7.75, 6.3, 17.9], [7.04, 2.8, 17.95], [10.27, 6.8, 18.05], [9.71, 4.28, 18.96], [7.42, 0.78, 19.65], [7.37, 4.65, 19.83], [10.13, 1.5, 19.99], [10.28, 5.75, 21.23], [7.92, 2.7, 21.43], [7.88, 6.56, 21.64], [5.53, 3.06, 22.21], [9.82, 0.67, 22.69], [8.35, 4.54, 23.31], [7.44, 1.06, 23.5], [5.96, 5.37, 23.68], [10.25, 2.13, 24.95], [8.78, 6.46, 25.11], [7.87, 2.98, 25.31], [6.42, 6.83, 25.96], [10.7, 4.45, 26.36], [8.33, 0.95, 26.98], [8.32, 4.83, 27.17], [5.95, 1.76, 27.34], [6.0, 6.0, 28.67], [8.8, 2.87, 28.76], [8.74, 6.73, 28.97], [6.42, 3.27, 29.54], [13.25, 0.94, 1.43], [14.31, 4.46, 1.46], [11.62, 2.93, 2.31], [10.42, 0.62, 2.69], [13.8, 6.49, 3.2], [13.9, 2.71, 3.36], [10.98, 5.45, 3.47], [11.21, 1.94, 4.9], [13.39, 4.62, 4.99], [13.45, 0.8, 5.15], [11.62, 6.72, 5.95], [15.68, 4.36, 6.03], [12.96, 2.87, 6.91], [13.9, 6.39, 7.02], [15.23, 1.82, 7.22], [11.19, 5.57, 8.48], [12.53, 0.96, 8.67], [13.45, 4.51, 8.81], [10.74, 3.03, 9.68], [14.81, 0.67, 9.75], [12.98, 6.57, 10.56], [13.01, 2.73, 10.73], [15.21, 5.42, 10.78], [15.41, 1.92, 12.24], [12.56, 4.66, 12.35], [12.58, 0.86, 12.51], [16.07, 6.7, 12.96], [14.82, 4.45, 13.46], [11.88, 2.88, 14.24], [13.14, 6.49, 14.22], [14.37, 1.79, 14.58], [15.81, 6.83, 15.36], [12.62, 4.66, 15.87], [11.81, 1.03, 16.18], [15.26, 4.62, 16.23], [14.36, 1.66, 17.54], [13.03, 6.41, 17.87], [12.0, 2.71, 18.21], [15.63, 6.62, 18.38], [14.94, 4.22, 18.94], [12.54, 0.7, 19.73], [12.7, 4.59, 19.98], [15.31, 1.51, 19.92], [15.38, 5.73, 21.26], [13.03, 2.61, 21.46], [12.99, 6.58, 21.65], [10.65, 3.05, 22.25], [14.93, 0.66, 22.64], [13.45, 4.53, 23.31], [12.56, 1.03, 23.52], [11.08, 5.4, 23.67], [15.35, 2.11, 24.94], [13.89, 6.46, 25.11], [12.98, 2.97, 25.31], [11.54, 6.83, 25.96], [15.81, 4.45, 26.37], [13.44, 0.94, 26.98], [13.43, 4.83, 27.17], [11.06, 1.76, 27.35], [11.11, 6.0, 28.67], [13.92, 2.87, 28.76], [13.85, 6.73, 28.97], [11.53, 3.27, 29.54], [4.77, 2.35, 1.48], [5.19, 6.48, 1.67], [2.53, 4.57, 2.98], [2.06, 1.17, 3.37], [4.76, 6.13, 5.08], [4.31, 2.77, 5.44], [1.65, 0.94, 6.68], [2.1, 4.92, 6.96], [3.86, 2.46, 8.83], [4.31, 6.46, 9.1], [1.68, 4.63, 10.35], [1.19, 1.28, 10.72], [3.91, 6.19, 12.46], [3.43, 2.84, 12.8], [0.77, 0.94, 14.19], [1.18, 5.05, 14.43], [3.12, 2.72, 16.07], [1.2, 4.81, 17.78], [0.77, 0.85, 17.98], [3.45, 2.65, 19.37], [3.87, 6.05, 19.73], [1.23, 1.2, 21.44], [1.65, 4.61, 21.81], [4.34, 6.49, 23.07], [3.9, 2.51, 23.33], [2.1, 4.99, 25.18], [1.66, 1.02, 25.48], [4.34, 2.91, 26.74], [4.77, 6.29, 27.05], [2.13, 1.42, 28.84], [2.52, 4.84, 29.16], [9.88, 2.35, 1.48], [10.31, 6.48, 1.67], [7.65, 4.57, 2.98], [7.17, 1.17, 3.36], [9.88, 6.13, 5.08], [9.42, 2.77, 5.44], [6.77, 0.94, 6.68], [7.21, 4.92, 6.96], [8.98, 2.46, 8.83], [9.43, 6.46, 9.08], [6.77, 4.62, 10.33], [6.32, 1.25, 10.69], [8.96, 6.22, 12.39], [8.54, 2.85, 12.76], [5.87, 0.91, 14.04], [6.27, 5.07, 14.42], [8.13, 2.66, 16.04], [9.09, 6.24, 16.22], [6.24, 4.8, 17.81], [5.9, 0.77, 18.05], [8.59, 2.76, 19.37], [9.09, 6.06, 19.57], [6.35, 1.23, 21.46], [6.8, 4.62, 21.8], [9.46, 6.5, 23.02], [9.01, 2.51, 23.34], [7.22, 5.0, 25.18], [6.78, 1.02, 25.48], [9.46, 2.91, 26.74], [9.89, 6.29, 27.05], [7.25, 1.43, 28.84], [7.64, 4.84, 29.16], [14.99, 2.35, 1.48], [15.42, 6.48, 1.67], [12.76, 4.57, 2.98], [12.29, 1.17, 3.37], [14.99, 6.12, 5.08], [14.53, 2.77, 5.45], [11.89, 0.94, 6.68], [12.33, 4.92, 6.96], [14.09, 2.47, 8.86], [14.54, 6.45, 9.08], [11.9, 4.61, 10.34], [11.44, 1.26, 10.7], [14.18, 6.19, 12.39], [13.68, 2.75, 12.98], [10.94, 0.84, 14.05], [11.42, 5.12, 14.13], [13.37, -0.48, 16.21], [13.95, 6.19, 16.09], [11.52, 3.12, 16.34], [11.02, 0.78, 18.23], [13.7, 2.68, 19.28], [14.05, 6.06, 19.66], [11.45, 1.21, 21.51], [11.91, 4.6, 21.79], [14.56, 6.49, 23.04], [14.12, 2.5, 23.32], [12.33, 5.0, 25.17], [11.89, 1.02, 25.5], [14.57, 2.9, 26.73], [15.0, 6.29, 27.05], [12.36, 1.43, 28.84], [12.75, 4.84, 29.15]]}, "notes_on_the_results": {"doubts": ["For the Hf vacancy, at the boundary: the two grains differ in potential, which draws its charge to one side, and which a real boundary's space charge would partly screen."]}, "run_times": ["search for forms and paths on the learned potential PET-MAD, 2 runs (323 atoms): 115 to 10,447 s each on 16 vCPUs (AMD EPYC 9755, Intel Xeon).", "r²SCAN relaxations of forms, paths and saddles in the DFT code, 44 runs (323 atoms): 16 to 540 s each on one H100.", "search for forms and paths on the learned potential PET-MAD, 19 runs (239 to 323 atoms): 3 to 7,887 s each on 8 vCPUs (AMD EPYC, AMD EPYC 9755, Intel Xeon).", "r²SCAN single point, with a search for lower electronic states, in the DFT code, 25 runs (239 to 323 atoms): 25 to 53 s each on one H100.", "HSE06 stresses of the perfect crystal, for its lattice, in the DFT code (12 atoms): 42 s on 16 vCPUs (AMD EPYC).", "HSE06 single point, with a search for lower electronic states, in the DFT code, 4 runs (239 to 323 atoms): 84 to 162 s each on one H100.", "r²SCAN electronic permittivity of the perfect crystal (12 atoms): 29 s on 16 vCPUs (AMD EPYC).", "DD-PBE0 stresses of the perfect crystal, for its lattice, in the DFT code (12 atoms): 34 s on 16 vCPUs (AMD EPYC).", "DD-PBE0 single point, with a search for lower electronic states, in the DFT code, 4 runs (239 to 323 atoms): 94 to 189 s each on one H100.", "PBEsol stresses of the perfect crystal, for its lattice, in the DFT code (12 atoms): 10 s on 16 vCPUs (AMD EPYC).", "PBEsol single point, with a search for lower electronic states, in the DFT code, 4 runs (239 to 323 atoms): 19 to 27 s each on one H100.", "r²SCAN single point, with a search for lower electronic states, in the DFT code (324 atoms): 44 s on one H200.", "HSE06 single point, with a search for lower electronic states, in the DFT code, 2 runs (240 to 324 atoms): 86 to 144 s each on one H200.", "DD-PBE0 single point, with a search for lower electronic states, in the DFT code, 2 runs (240 to 324 atoms): 99 to 169 s each on one H200.", "PBEsol single point, with a search for lower electronic states, in the DFT code, 2 runs (240 to 324 atoms): 21 to 27 s each on one H200.", "r²SCAN band edges of the perfect crystal (12 atoms): 5 s on 16 vCPUs (AMD EPYC).", "HSE06 band edges of the perfect crystal (12 atoms): 14 s on 16 vCPUs (AMD EPYC).", "DD-PBE0 band edges of the perfect crystal (12 atoms): 16 s on 16 vCPUs (AMD EPYC).", "PBEsol band edges of the perfect crystal (12 atoms): 4 s on 16 vCPUs (AMD EPYC).", "r²SCAN relaxations of forms, paths and saddles in the DFT code, 17 runs (239 atoms): 137 to 2,937 s each on 16 vCPUs (AMD EPYC 9755, Intel Xeon 6975P-C, Intel Xeon Platinum 8259CL, Intel Xeon Platinum 8488C)."]}